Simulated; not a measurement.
{"formula": "NaCoO2", "space_group": "R-3m", "property": "relaxed structure and formation energy", "method": {"name": "r²SCAN+U (U = 2.3 eV on Co)", "program": "dft", "known_error": "On oxides and halides with a U in our tests, it missed measured formation enthalpies by 0.03 eV per atom and volumes by 1% on average. Its competing phases and elements may have used any of our builds. Put on one zero, their energies agreed within 0.13 meV per atom in nine of ten, but about one magnetic run in fifty ended in another state."}, "notes": ["A learned potential took the relaxation's first steps, and DFT finished it. No distortion of lower symmetry was looked for, except any that an order of spins or orbitals brings, so the crystal may be unstable against one.", "The hull is built from a list of measured and predicted phases of these elements, in the same method. Most of those were relaxed by a learned potential and then loosely by DFT, which in a few left the potential's cell as it was.", "The energies of the metals with a U, and of O₂, F₂ and Cl₂, each have a shift that is fitted to measured formation enthalpies.", "The formation energy is relative to bcc Na, Co's fitted energy and O₂'s fitted energy.", "In a compound of low-spin Fe, Co or Ni without moments, the gap in r²SCAN+U can be too wide as well as too narrow."], "values": {"formation_energy_eV_per_atom": -1.532, "energy_above_hull_meV_per_atom": 0, "band_gap_eV": 2.76, "gap_is_direct": false, "least_direct_gap_eV": 2.88, "density_g_per_cm3": 5.08, "volume_Å3_per_atom": 9.3, "magnetic_order": "none", "dimensions_of_bonding": 3, "is_polar": false, "nearest_neighbours_Å": {"Co–O": 1.94, "Na–O": 2.31}, "neighbours": {"Na": "6 O at 2.31 Å [NaO₆ octahedron, angles 77 to 103°]", "Co": "6 O at 1.94 Å [CoO₆ octahedron, angles 84 to 96°]", "O": "3 Co at 1.94 Å and 3 Na at 2.31 Å"}, "shortest_distances_of_other_pairs_Å": {"Na–Na": 2.88, "Co–Co": 2.88, "Na–Co": 3.08}, "lowest_mixture_of_other_formulas": [{"formula": "Na6Co7O14", "space_group": "R-3", "share_of_atoms": 0.794, "formation_energy_eV_per_atom": -1.472, "structure_is_by_analogy": true}, {"formula": "Na3CoO3", "space_group": "P-1", "share_of_atoms": 0.103, "formation_energy_eV_per_atom": -1.502, "structure_is_from": "the Materials Project"}, {"formula": "Na2Co2O3", "space_group": "C2/c", "share_of_atoms": 0.103, "formation_energy_eV_per_atom": -1.37, "structure_is_from": "the Materials Project"}], "energy_above_that_mixture_meV_per_atom": -68}, "structure": {"cell": {"a": 2.88, "c": 15.543}, "sites": [["Na", "3a", 0, 0, 0], ["Co", "3b", 0, 0, 0.5], ["O", "6c", 0, 0, 0.2305]], "relaxed_in": "r²SCAN+U (U = 2.3 eV on Co)", "before_relaxation": {"source": "a calculated one from the Materials Project", "space_group": "R-3m", "cell": {"a": 2.881, "c": 15.44}, "sites": [["Na", "3a", 0, 0, 0], ["Co", "3b", 0, 0, 0.5], ["O", "6c", 0, 0, 0.2306]]}}, "measured": ["Measurements find no magnetic order, down to 1.3 K, by muon spin rotation and NMR, on a powder (Lang et al., arXiv:cond-mat/0505668, 2005).", "The measured linear thermal expansion is 17.1 × 10⁻⁶/K, along c, at 300 K, by synchrotron x-ray diffraction, on a powder (Kobayashi et al., Scientific Reports, 2018).", "The measured linear thermal expansion is 9.8 × 10⁻⁶/K, in the basal plane, at 300 K, by synchrotron x-ray diffraction, on a powder (Kobayashi et al., Scientific Reports, 2018).", "The measured highest Raman-active phonon that isn't an LO mode is 586 cm⁻¹, at room temperature, by Raman scattering, on a polycrystal (Yang et al., arXiv:cond-mat/0602489, 2006)."], "notes_on_the_results": {"notes": ["Through its 6 O, Na shares edges with 6 Na and 6 Co, and corners with 6 Co. Through its 6 O, Co shares edges with 6 Na and 6 Co, and corners with 6 Na.", "Another structure of this formula, one from the Materials Project in space group P6_3/mmc, lies 13 meV per atom above the crystal.", "The relaxed crystal is itself among the listed phases, one from the Materials Project, and the Materials Project or the COD lists a sample in its space group.", "No lower state came from starting with parallel or opposed spins.", "Occupations of the d shells' natural orbitals, out of 1 for each spin, with U = 2.3 eV on Co: Co, 0.99 × 3, 0.33 × 2 in both spins.", "A run that starts from free atoms' orbitals, with high parallel spins, ends instead in another insulating state with moments of 3.0 μB. That lies 242 meV per atom above the lowest state that a search of the orbitals finds, with both on a starting guess that a learned potential had relaxed and DFT hadn't.", "The band gap is indirect, from a point near k = (0.14, 0.02, 1.33) to a point near k = (0.27, 0, 1.01). The least direct gap lies at a point near k = (0.23, 0, 1.11). Here k is in the reciprocal axes of the conventional cell."]}, "run_times": {"relaxation_and_ground_state": ["r²SCAN+U single point, 10 runs: from 4 s (4 atoms, 256 k-points, spin-polarised) to 18 s (8 atoms, 256 k-points, spin-polarised, light settings) on 4 vCPUs (AMD EPYC), summing to 69 s.", "r²SCAN+U search for the lowest filling of the orbitals, 2 runs (4 atoms, 64 k-points, spin-polarised, light settings): 58 s to 1.7 min each on 4 vCPUs (AMD EPYC).", "r²SCAN+U relaxation (4 atoms, 256 k-points, 6 steps): 6 s on 4 vCPUs (AMD EPYC).", "r²SCAN+U single point with band energies, 3 runs (4 atoms, 1,323 k-points): from 5 s (bands at 33 k-points) to 9 s (bands at 22 k-points) on 4 vCPUs (AMD EPYC), summing to 20 s.", "Together these used 17 vCPU-minutes."]}}